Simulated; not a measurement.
{"formula": "AlSCl", "space_group": "C2/m", "property": "refractive index and optical absorption", "method": {"name": "r²SCAN+rVV10 by independent particles, moved to HSE06's gap, without excitons, local fields, phonons or spin–orbit coupling", "program": "dft", "known_error": "In our tests on 54 crystals with direct gaps over 1.2 eV, it missed the refractive index measured below the gap by 3% on average, while Abbe numbers were about a quarter too high, and absorption near the edge was often only half the measured."}, "notes": ["Local fields would lower the index and the absorption most for light polarised perpendicular to its chains.", "The remaining notes are on the crystal's structure and ground state.", "The gap in r²SCAN+rVV10 is typically 20 to 30% too narrow, by our tests."], "structure": {"cell": {"a": 13.65, "b": 3.652, "c": 6.458, "beta": 118.11}, "sites": [["Al", "4i", 0.173, 0, 0.0444], ["S", "4i", 0.3645, 0, 0.1934], ["Cl", "4i", 0.1165, 0, 0.2957]], "relaxed_in": "r²SCAN+rVV10", "starting_structure": "a calculated one from the Open Quantum Materials Database"}, "values": {"refractive_index_at_long_wavelengths": 1.91, "electronic_permittivity": 3.63, "refractive_index_at_589_nm": 1.95, "refractive_index_at_589_nm_by_polarisation": {"at 48° from c": 1.91, "at 20° from a": 1.96, "along b": 1.97}, "birefringence_at_long_wavelengths": 0.057, "birefringence_at_589_nm": 0.064, "abbe_number": 33, "onset_of_direct_absorption_at_1_per_μm_eV": 5.42, "onset_above_band_gap_eV": 0.53, "onset_of_direct_absorption_at_10_per_μm_eV": 6.19, "direct_absorption_at_589_nm_per_μm": 0, "efficiency_of_an_ideal_solar_cell_0.5_μm_thick_by_direct_absorption_percent": 0.0}, "ground_state": {"method": "r²SCAN+rVV10", "program": "dft", "energy_above_hull_meV_per_atom": 20, "magnetic_order": "none"}, "notes_on_the_results": {"notes": ["Every transition is moved up by 0.58 eV, which makes the least direct gap 4.99 eV, as in HSE06. The band gap in HSE06 is 4.89 eV, and without phonons nothing is absorbed between the two.", "The transition across r²SCAN+rVV10's least direct gap, at Γ, is forbidden or nearly so: its Kane energy 2|p|²/m is under 0.01 eV. The first transition at that point whose mean Kane energy is 1 eV or more lies 0.62 eV higher.", "Direct absorption that is under 1 per μm, but can still matter in a thick piece, begins at the least direct gap of 4.99 eV.", "Some polarisation reaches 1 per μm at 5.28 eV, and at 5.61 eV all of them do, a spread of 0.34 eV. The first polarisation lies along b and the last at 57° from c, 90° apart.", "Up to 12 eV, the mean ε₂, smoothed by 0.1 eV, has a peak of 8.0 at 8.6 eV.", "The onsets share the error of HSE06's gap. In our tests on crystals other than halides to which it gave 4 to 6 eV, HSE06 missed 14 measured band gaps by 0.4 eV on average, nearly always too narrow, and 28 edges of absorption by as much, either way."]}, "run_times": {"this_property": ["HSE06 single point with band energies (6 atoms, 45 k-points, bands at 4 k-points): 6 s on 16 vCPUs (Intel Xeon).", "r²SCAN+rVV10 single point with independent-particle optics (6 atoms, 135 k-points, 43 bands, k·p interpolation between the k-points): 51 s on 4 vCPUs (Intel Xeon).", "r²SCAN+rVV10 single point with independent-particle optics (6 atoms, 135 k-points, 1 k-point for the optics, 14 empty bands): 21 s on 4 vCPUs (Intel Xeon).", "Together these used 6.4 vCPU-minutes."]}}